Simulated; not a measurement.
{"formula": "C22H24O8", "space_group": "P-1", "property": "spin–orbit splittings at the band edges", "method": {"name": "r²SCAN with spin–orbit coupling", "program": "dft", "known_error": "In our tests on 11 semiconductors with no atom heavier than tellurium, r²SCAN's split-off energies were typically 5% under the measured ones (in Carrier and Wei, arXiv:cond-mat/0403409), while its gaps are usually too narrow, and its spin splittings have had only one test against measurement (Sakano et al., arXiv:1205.3005)."}, "notes": ["The bands, and so the gap, were made self-consistent with spin–orbit coupling, with no atom moved.", "The crystal has an inversion, which with time reversal keeps every level twofold, so no band's spins are split.", "Coordinates of k are in the reciprocal axes of the conventional cell.", "The remaining notes are on the crystal's structure and ground state.", "In a crystal of molecules, the gap in r²SCAN+rVV10 was typically 35 to 45% narrower than by G₀W₀ in our tests."], "values": {"r²SCAN_gap_without_the_coupling_eV": 3.21, "r²SCAN_gap_with_the_coupling_eV": 3.21, "valence_top_at": "zone-boundary point k = (0, 0, 0.5)", "conduction_bottom_at": "zone-boundary point k = (0.5, 0, 0)", "valence_spin_splitting_meV": 0, "valence_spin_splitting_coefficient_α_eV_Å": 0, "conduction_spin_splitting_meV": 0, "conduction_spin_splitting_coefficient_α_eV_Å": 0}, "structure": {"cell": {"a": 5.316, "b": 8.121, "c": 11.255, "alpha": 82.77, "beta": 82.62, "gamma": 74.88}, "sites": [["C", "2i", 0.0093, 0.2164, 0.409], ["C", "2i", 0.0634, 0.0533, 0.1975], ["C", "2i", 0.0825, 0.2693, 0.9679], ["C", "2i", 0.1039, 0.97, 0.0834], ["C", "2i", 0.127, 0.0823, 0.9584], ["C", "2i", 0.1561, 0.8117, 0.7767], ["C", "2i", 0.1763, 0.2634, 0.5829], ["C", "2i", 0.1839, 0.7298, 0.6729], ["C", "2i", 0.2223, 0.0806, 0.3843], ["C", "2i", 0.2493, 0.0004, 0.2794], ["C", "2i", 0.4398, 0.4802, 0.2695], ["H", "2i", 0.1166, 0.3534, 0.6512], ["H", "2i", 0.2002, 0.132, 0.6252], ["H", "2i", 0.2178, 0.4346, 0.026], ["H", "2i", 0.2733, 0.8603, 0.0864], ["H", "2i", 0.3168, 0.0353, 0.9078], ["H", "2i", 0.3063, 0.7703, 0.8383], ["H", "2i", 0.3595, 0.2814, 0.5331], ["H", "2i", 0.3125, 0.5935, 0.3067], ["H", "2i", 0.3702, 0.0371, 0.4462], ["H", "2i", 0.3233, 0.3939, 0.253], ["H", "2i", 0.418, 0.8943, 0.2621], ["H", "2i", 0.4537, 0.4829, 0.8152], ["O", "2i", 0.0293, 0.6942, 0.494], ["O", "2i", 0.1206, 0.6255, 0.0577], ["O", "2i", 0.2762, 0.3099, 0.0095], ["O", "2i", 0.3849, 0.5968, 0.6422]], "relaxed_in": "r²SCAN+rVV10", "starting_structure": "a measured one from the Crystallography Open Database"}, "ground_state": {"method": "r²SCAN+rVV10", "program": "dft", "energy_above_hull_meV_per_atom": 220, "magnetic_order": "none"}, "notes_on_the_results": {"notes": ["Without the coupling, neither edge is a threefold level that lies clear of the other bands, so no split-off energy is given.", "The remaining notes are on the crystal's structure and ground state.", "Its volume ends 6% smaller than in the measured structure from which it began. The calculation leaves out thermal and zero-point expansion."]}, "run_times": {"this_property": ["r²SCAN single point, 2 runs (54 atoms): 8 s (24 k-points) and 19 s (100 k-points) on 16 vCPUs (Intel Xeon).", "r²SCAN single point with band energies, 2 runs (54 atoms, 24 k-points): 11 s (bands at 51 k-points) and 15 s (bands at 110 k-points) on 16 vCPUs.", "r²SCAN+SOC single point with band energies (54 atoms, 24 k-points, with a search for the band edges over many further k-points): 22 s on 16 vCPUs (Intel Xeon).", "Together these used 20 vCPU-minutes."]}}